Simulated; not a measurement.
{"formula": "Au3TaTe4", "space_group": "P-43m", "property": "orbital make-up of the electronic states", "method": {"name": "r²SCAN+rVV10, with Löwdin's projections of the states", "program": "our DFT code", "known_error": "In our tests on 61 crystals, our DFT code and VASP agreed within 0.05 eV on a centre and 1 point on a share nine times in ten, but another choice of orbitals often changes a share by 10 to 60% of itself, and typically moves a centre by 0.1 eV, or by 0.3 for an early metal's d and 0.7 for a metal's p."}, "notes": ["Our DFT code projects the states on free atoms' orbitals, made orthogonal by Löwdin's method, and our own script averages over energy, so counts and shares are approximate.", "A shell's centre is the mean energy of the middle 80% of its filled states, over all its element's atoms, and its marks are the means around their 10% and 90% points. Its count includes its share of the bonds, so a formally empty shell has one too.", "Energies are from the valence-band top, and states are counted down to −12 eV, or −17 for Ta 5d, Te 5s and Te 5p. A shell may have gaps between its marks, so its centre is a mean and needn't be a level. Weight in a distant band can pull a mark far out, and the centre too.", "The shares of the highest filled and the lowest empty state are means over any states that are degenerate with them. Those within 0.3 eV can differ, since a flatter band nearby can outweigh that state.", "The rest of the states lies in shells that aren't named, such as most elements' outer s, or in no orbital, as between the atoms. Most metals' empty p shells aren't projected on, so their neighbours' counts and shares take in part of that weight.", "These states are calculated without spin–orbit coupling, which would split Au 5d, Ta 5d and Te 5p.", "The remaining notes are on the crystal's structure and ground state.", "The gap in r²SCAN+rVV10 is typically 20 to 30% too narrow, by our tests."], "values": {"filled_shells": {"Au 5d": {"electrons_per_atom": 9.7, "centre_eV": -4.52, "lower_mark_eV": -5.7, "upper_mark_eV": -2.2}, "Ta 5d": {"electrons_per_atom": 4.1, "centre_eV": -2.65, "lower_mark_eV": -7.2, "upper_mark_eV": -0.7}, "Te 5s": {"electrons_per_atom": 1.8, "centre_eV": -11.61, "lower_mark_eV": -12.4, "upper_mark_eV": -6.0}, "Te 5p": {"electrons_per_atom": 4.3, "centre_eV": -3.29, "lower_mark_eV": -5.9, "upper_mark_eV": -0.7}}, "shares_within_0.3_eV_of_the_valence_band_top_percent": {"Te 5p": 61, "Au 5d": 22, "Ta 5d": 12, "the rest": 5}, "shares_within_0.3_eV_of_the_conduction_band_bottom_percent": {"Ta 5d": 46, "Te 5p": 28, "Au 5d": 4, "Te 5s": 2, "the rest": 20}, "shares_of_the_highest_filled_state_percent": {"Te 5p": 74, "Au 5d": 21, "the rest": 5}, "shares_of_the_lowest_empty_state_percent": {"Ta 5d": 44, "Te 5p": 23, "Te 5s": 6, "Au 5d": 4, "the rest": 23}}, "structure": {"cell": {"a": 6.212}, "sites": [["Au", "3c", 0, 0.5, 0.5], ["Ta", "1b", 0.5, 0.5, 0.5], ["Te", "4e", 0.2468, 0.2468, 0.2468]], "relaxed_in": "r²SCAN+rVV10", "starting_structure": "a calculated one from the Alexandria database"}, "ground_state": {"method": "r²SCAN+rVV10", "program": "our DFT code", "energy_above_hull_meV_per_atom": 8, "magnetic_order": "none"}, "run_times": {"this_property": ["Our DFT code, r²SCAN+rVV10 single point with density of states (8 atoms, 4×4×4 k-mesh, 9×9×9 k-mesh for the density of states): 17 s on 16 vCPUs (Intel Xeon)."]}}